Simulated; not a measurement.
{"formula": "Am6MoO12", "space_group": "R-3", "property": "electric field gradients and quadrupole couplings", "method": {"name": "r²SCAN", "program": "dft", "known_error": "In our tests on 74 crystals, none a known magnet or with a U, 83 quadrupole couplings lay typically 10% from the measured ones, but small ones can be far off, and in four salts with nearly degenerate d orbitals Fe's Mössbauer splittings were mostly 1.6 to 3 times too large."}, "notes": ["The gradients are for atoms at rest. Vzz is the tensor's principal value of largest size. A coupling is the size of eQVzz/h, for the isotope's tabulated quadrupole moment Q (Stone, IAEA, INDC(NDS)-0833, 2021). A site's number counts its element's sites in the structure's order.", "Spin–orbit coupling is left out, which can move the gradients at and beside Am. In our tests it moved some heavy elements' by next to nothing, and Bi's in Bi₂Se₃ by over half.", "The gradients are those of the magnetic state, whose order, uneven filling of the orbitals or slight distortion can give a site a gradient or an asymmetry that the structure's symmetry forbids. Where it makes a site's atoms differ, the largest is given. An NQR line leaves out the hyperfine field of that order, which would split it.", "The remaining notes are on the crystal's structure and ground state.", "Nearly all the compounds of Am from which the hull is built are copies of like elements' compounds, so a missing competing phase is likelier than usual.", "A partly filled 5f shell has several states in r²SCAN, and a calculation can end in one that is up to 0.1 eV per atom above the lowest, with another gap and another ranking of the magnetic orders. In our tests against measurement, r²SCAN bound trivalent americium too weakly, by about 0.8 eV for each Am atom, and tetravalent by 0.4. So it can make americium divalent where it really isn't.", "The ground state's moments on americium are the spins alone, without the orbital moments that spin–orbit coupling brings. In trivalent americium, the usual kind, the orbital moment cancels the spin, so americium may really have no moment.", "r²SCAN puts the filled 5f levels of americium too high and the empty ones too low, which can close a gap, and then makes its magnetic order unreliable.", "Without a U, r²SCAN can turn an insulating oxide or halide with moments into a metal.", "r²SCAN can give a metal moments that are too large, or that the real one lacks, and can choose the wrong order."], "caution": "Some of these results are doubtful; see the notes after them.", "structure": {"cell": {"a": 9.981, "c": 9.629}, "sites": [["Am", "18f", 0.0485, 0.2573, 0.653], ["Mo", "3a", 0, 0, 0], ["O", "18f", 0.0339, 0.2259, 0.4015], ["O", "18f", 0.0409, 0.1835, 0.8923]], "relaxed_in": "r²SCAN", "starting_structure": "a guess, made by putting other elements into another crystal's structure, with its cell estimated from like compounds, by learned potentials and a fit to DFT's volumes"}, "values": {"sites": {"Am": {"Vzz_1e21_V_per_m2": null}, "Mo": {"Vzz_1e21_V_per_m2": 6.01, "asymmetry": 0.0, "isotope": "95Mo", "quadrupole_coupling_size_MHz": 3.2, "highest_NQR_line_MHz": 0.96}, "O1": {"Vzz_1e21_V_per_m2": 0.76, "asymmetry": 0.5, "Vzz_axis": "at 72° to its shortest bond (to Am)", "isotope": "17O", "quadrupole_coupling_size_MHz": 0.473, "highest_NQR_line_MHz": 0.136}, "O2": {"Vzz_1e21_V_per_m2": 1.29, "asymmetry": 0.58, "Vzz_axis": "at right angles to c", "isotope": "17O", "quadrupole_coupling_size_MHz": 0.8, "highest_NQR_line_MHz": 0.227}}}, "ground_state": {"method": "r²SCAN", "program": "dft", "energy_above_hull_meV_per_atom": 0, "magnetic_order": "ferromagnetic"}, "notes_on_the_results": {"notes": ["In 10²¹ V/m², Vzz comes out as −29.3 (asymmetry 0.66) at Am. That isn't given as a value, since the f shell may be partly filled, and this calculation can't be relied on for which of its orbitals are filled.", "By Löwdin's projections, O1's p orbital along the axis of Vzz holds 1.61 electrons, and the two across it 1.62 each on average; O2's p orbital along the axis of Vzz holds 1.61 electrons, and the two across it 1.63 each on average. These counts move charge from anions to cations, so they compare only between sites with like neighbours, and to about 0.03 electron. In our tests an imbalance of under 0.2 electron followed the gradient poorly.", "At Mo, a coarser mesh of k-points may change the gradient by up to a quarter, or by 0.04 × 10²¹ V/m² where it is small.", "The remaining notes are on the crystal's structure and ground state.", "The gap depends on the magnetic order: on the k-points of the final runs in r²SCAN, an order with opposed spins at +18.6 meV per Am has a gap of about 0.4 eV, where the given order has none.", "Spin–orbit coupling takes the ground state's density of states at the Fermi level from 0.08 to 0.16 per eV per atom."]}, "run_times": {"this_property": ["r²SCAN single point with electric field gradients, 2 runs (19 atoms, spin-polarised): 53 s (320 k-points) and 1.8 min (800 k-points) on 16 vCPUs (AMD EPYC).", "r²SCAN single point (19 atoms, 324 k-points, spin-polarised): 73 s on 16 vCPUs (AMD EPYC).", "Together these used 63 vCPU-minutes."]}}